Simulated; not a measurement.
{"formula": "Na4AgPd3O8", "space_group": "C2/m", "property": "effective masses", "method": {"name": "r²SCAN without spin–orbit coupling or phonons, as the bare bands' conductivity masses, averaged over each edge's carriers at 300 K", "program": "The DFT code and BoltzTraP2 26.3.1"}, "notes": ["A carrier's mass is the harmonic mean over directions.", "The distance to the next band is the least at one k-point, among the states within 0.1 eV of the edge.", "The masses are averaged over magnetic domains.", "The moments are held in their order, which a real crystal may have lost at 300 K. Another order, even of nearly the same energy, can halve or double a heavy mass.", "Values are capped at 50 mₑ. A heavier mass is only rough, and the interpolation's noise can make it far too light.", "The calculated cell is nearly 4 copies of a smaller one. That folds the bands, so the next band can be the same one, brought from another wavevector.", "The remaining notes are on the crystal's structure and ground state.", "r²SCAN can choose the wrong magnetic order, or give one to a crystal that really has none."], "caution": "Some of these results are doubtful; see the notes after them.", "structure": {"cell": {"a": 11.608, "b": 6.087, "c": 6.059, "beta": 116.93}, "sites": [["Na", "2a", 0, 0, 0], ["Na", "2b", 0, 0.5, 0], ["Na", "4f", 0.25, 0.25, 0.5], ["Ag", "2c", 0, 0, 0.5], ["Pd", "2d", 0, 0.5, 0.5], ["Pd", "4e", 0.25, 0.25, 0], ["O", "4i", 0.2162, 0, 0.1839], ["O", "4i", 0.272, 0, 0.8017], ["O", "8j", 0.0576, 0.263, 0.7634]], "relaxed_in": "r²SCAN", "starting_structure": "a calculated one from the Alexandria database"}, "values": {"electron_mass_mₑ": 13, "electron_masses_by_direction_mₑ": {"along b": 5.8, "at 15° from the normal to the bc plane": 22, "at 15° from c": "over 50"}, "electron_density_of_states_mass_mₑ": 11, "effective_density_of_conduction_states_at_300_K_per_cm3": 9.7e+20, "distance_to_the_next_conduction_band_of_its_spin_eV": 0.24, "hole_mass_mₑ": 2.8, "hole_masses_by_direction_mₑ": {"along b": 1.4, "at 28° from the normal to the ab plane": 2.8, "at 8° from [10−1]": "over 50"}, "hole_density_of_states_mass_mₑ": 4.8, "effective_density_of_valence_states_at_300_K_per_cm3": 2.6e+20, "distance_to_the_next_valence_band_of_its_spin_eV": 0.15}, "ground_state": {"method": "r²SCAN", "program": "dft", "energy_above_hull_meV_per_atom": 39, "magnetic_order": "antiferromagnetic"}, "notes_on_the_results": {"notes": ["Electrons: 5.83 mₑ along b, 21.9 at 15° from the normal to the bc plane and 57 at 15° from c, with a harmonic mean of 12.8. Their density-of-states mass, with all bands and valleys, is 11.5 mₑ. At the edge's own wavevector, the next band of its spin lies 0.49 eV higher. Among the states within 0.1 eV of the edge, that vertical distance falls to about 0.24 eV.", "Holes: 1.41 mₑ along b, 2.82 at 28° from the normal to the ab plane and 52 at 8° from [10−1], with a harmonic mean of 2.78. Their density-of-states mass, with all bands and valleys, is 4.80 mₑ. At the edge's own wavevector, the next band of its spin lies 0.39 eV lower. Among the states within 0.1 eV of the edge, that vertical distance falls to about 0.15 eV.", "The gap of these bands, 0.70 eV, is well under HSE06's, 2.02, so their edges may be other states than the real ones, or have other shapes.", "The remaining notes are on the crystal's structure and ground state.", "Without a U, the gap in r²SCAN of a compound with moments on an open d shell can be several times too narrow."], "on_the_method": {"known_error": "We have no test on magnets or on bands as narrow as its electrons', whose masses depend strongly on the functional, and whose real carriers often hop as small polarons."}}, "run_times": {"this_property": ["r²SCAN single point with band energies, 6 runs (32 atoms, 108 k-points, spin-polarised): from 39 s (bands at 1 k-point) to 4.5 min (bands at 320 k-points) on 16 vCPUs, summing to 16 min.", "BoltzTraP2, band interpolation and Boltzmann transport (32 atoms, 14 bands, 602 irreducible k-points): 8 s on 4 vCPUs (AMD EPYC).", "Together these used 4.2 vCPU-hours."]}}